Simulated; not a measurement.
{"material": "amorphous P₁₃S₆₃Se₂₄", "family": "infrared chalcogenide glasses", "design": {"base": "S", "second": "P", "second_percent": 13, "third": "Se", "third_percent": 24, "fourth": null, "fourth_percent": 0}, "nominal_atomic_percent": {"P": 13.0, "S": 63.0, "Se": 24.0}, "method": "One cell of this glass, which learned potentials quenched from the melt and DFT then relaxed. One cell's values scatter about the glass's. The melts were cooled under a load, which was chosen to bring six trial glasses near their measured densities. So fast a quench leaves more disorder than a real glass has, and the composition may really crystallise or unmix. The cells were relaxed in r²SCAN+rVV10 at one k-point, without spin, first by VASP and then more tightly by our DFT code, which moved this cell's atoms by up to 2.24 Å. The density, the neighbours, the spectrum and HSE06's levels are our DFT code's, of the cells as it left them. The moduli, the formation energy and any dielectric constant are VASP's, of the cells as VASP had left them. A cell counts as relaxed if no force is over 0.15 eV/Å. A learned potential proposes how the ions follow a strain or a field, and directions in which it slides are pinned. That can leave one cell's modulus a fifth too high. The moduli are Voigt's averages, an upper bound. Neighbours are counted within 0.4 Å of the sum of their covalent radii but not across four-membered rings, and their means are over the atoms. The mean bond length averages each kind of bond's median. The formation energy is from the elements' crystals and molecules, whose runs had their own cutoff and k-meshes, with no correction. The electrons' responses are plain r²SCAN's. The spectrum is our DFT code's, of independent electrons on a 2×2×2 mesh, with the empty bands raised by HSE06's shift. Tauc's line is fitted where α is 100,000 to 400,000 per cm. The index is at 1550 nm, from that spectrum alone. The index leaves out the defects' absorption, below the Tauc gap or under 0.25 eV in r²SCAN. From that cut up to the foot of the range of Tauc's fit, or to 0.2 eV above the cut if that is higher, ε₂ is capped by a curve of Tauc's form, (1 − cut/E)², which is scaled to meet the spectrum there, so that ε₂ falls to zero with no step. That shape is a choice. The cut, and the share of ε₂ that the cap keeps, are the whole glass's. A nearly gapless cell's index can be a fifth from the others'. In plain r²SCAN this cell's gap is 0.71 eV at Γ, but 0.66 eV on the spectrum's mesh, so a gap at Γ overstates its band gap.", "check_against_measurements": {"summary": "Against measurements on chalcogenide films and glasses, this method's mean error, and its root-mean-square error in a change, were: density 3% low and 4% (32 cases, and 1 with no value); Young's modulus 14% low and 20% (32 cases); index 7% high and 11% (18 cases); dielectric constant κ 4% high and 24% (8 cases, and 2 with no value); Tauc gap 22% low and 29% (27 cases). Over amorphous materials of all sorts, they were 1% high and 2% for 50 bond lengths, and 1% high and 13% for 53 coordination numbers. Between like materials the Tauc gap did no better than predicting no change. There were too few cases to judge dielectric constant κ. No formation energy or thermal conductivity was compared. The check didn't have the cap on the spectrum, or our DFT code's relaxation, spectra and levels, so the errors with those are untested.", "properties": {"density": {"bar": "met", "least_change_taken_as_resolved": "10%"}, "Young's modulus": {"bar": "missed, with an error in a change of 20%, against a bar of 13% and 44% for predicting no change", "least_change_taken_as_resolved": "22%"}, "refractive index": {"bar": "missed, with an error in a change of 11%, against a bar of 3.5% and 22% for predicting no change", "least_change_taken_as_resolved": "13%"}, "mean bond length": {"bar": "missed, with an error in a change of 2.7% among films, against a bar of 2% and 22% for predicting no change", "least_change_taken_as_resolved": "4%"}, "mean coordination number": {"bar": "missed, with an error in a change of 13% (15% among films), against a bar of 10% and 69% for predicting no change", "least_change_taken_as_resolved": "17%"}}, "failed": {"Tauc gap, between like materials": "an error in a change of 29%, against a bar of 9% and 24% for predicting no change"}}, "atoms_in_the_cell": {"P": 14, "S": 66, "Se": 25}, "density_g_per_cm3": 2.509, "youngs_modulus_gpa": null, "mean_coordination": 2.133, "mean_bond_length_angstrom": 2.158, "formation_energy_ev_per_atom": 0.028, "refractive_index": 2.196, "tauc_gap_ev": 2.112, "bulk_modulus_gpa": null, "shear_modulus_gpa": null, "hse06_gap_between_levels_at_gamma_ev": 1.194, "failures": ["It gave no response to a field. As VASP had left it, its gap in r²SCAN is under 0.25 eV, which is too narrow for a finite field."], "structure_from_the_learned_potential": {"cubic_cell_side_angstrom": 14.364, "positions_angstrom": {"P": [[2.826, 5.43, 4.206], [11.747, 11.543, 9.94], [8.964, 3.87, 11.443], [6.214, 4.309, 14.134], [13.167, 6.223, 12.082], [9.843, 13.698, 8.286], [5.53, 2.021, 12.143], [4.462, 3.059, 5.837], [11.731, 13.267, 3.625], [12.055, 6.327, 8.972], [1.689, 10.096, 8.864], [0.61, 1.292, 2.644], [13.104, 10.182, 2.747], [6.566, 0.448, 5.554]], "S": [[13.418, 11.209, 1.152], [2.543, 1.673, 1.93], [14.085, 0.881, 0.786], [4.569, 8.055, 12.433], [3.786, 9.791, 9.003], [12.446, 11.408, 8.114], [3.655, 12.544, 7.706], [8.678, 14.258, 0.557], [4.449, 4.067, 3.976], [1.783, 3.453, 11.198], [6.829, 6.356, 3.64], [11.457, 10.098, 11.197], [8.244, 9.401, 4.331], [9.837, 12.593, 10.084], [3.272, 5.263, 13.736], [11.797, 7.966, 8.055], [4.393, 9.514, 1.247], [8.309, 9.608, 8.869], [11.343, 6.232, 10.974], [12.506, 13.394, 12.551], [1.805, 10.471, 3.31], [5.043, 3.517, 10.655], [9.596, 12.898, 3.438], [5.595, 3.749, 7.224], [0.443, 14.315, 4.014], [9.224, 12.496, 1.485], [4.524, 1.058, 5.223], [9.381, 8.601, 5.823], [14.019, 5.535, 9.2], [1.591, 13.025, 12.57], [13.539, 4.629, 13.083], [6.053, 11.35, 11.898], [6.467, 13.053, 4.366], [5.081, 7.141, 10.675], [13.468, 0.957, 8.327], [12.408, 6.974, 1.91], [7.291, 3.292, 1.343], [13.859, 7.528, 0.617], [13.128, 13.041, 10.659], [7.59, 5.925, 13.817], [11.479, 13.99, 5.626], [11.281, 4.517, 8.124], [4.208, 11.228, 6.23], [6.463, 0.024, 7.654], [11.558, 8.73, 2.736], [6.64, 0.151, 0.487], [13.037, 8.055, 13.189], [8.052, 1.508, 4.995], [3.293, 2.879, 9.835], [0.947, 10.055, 10.881], [6.956, 10.892, 13.666], [6.117, 1.69, 1.795], [2.862, 7.192, 13.19], [2.076, 4.989, 6.128], [6.729, 13.172, 11.186], [0.204, 6.873, 10.629], [8.16, 0.734, 8.501], [9.266, 4.855, 13.365], [0.599, 1.818, 11.32], [0.794, 8.761, 7.814], [0.366, 9.054, 3.56], [7.933, 4.725, 4.248], [4.697, 5.363, 0.859], [7.407, 11.199, 7.983], [11.397, 2.045, 13.635], [2.36, 2.963, 6.211]], "Se": [[3.301, 7.44, 4.027], [8.998, 12.202, 6.808], [13.101, 2.161, 10.15], [4.371, 12.385, 4.354], [2.356, 10.353, 1.14], [14.215, 3.354, 3.381], [10.744, 5.155, 6.12], [7.813, 1.955, 12.039], [12.508, 11.314, 4.595], [8.362, 4.82, 6.384], [2.49, 10.975, 12.103], [1.322, 4.958, 2.548], [11.884, 1.037, 1.168], [5.012, 0.126, 10.779], [8.156, 7.858, 2.73], [1.483, 12.236, 8.062], [5.729, 11.282, 1.122], [3.317, 13.958, 13.483], [7.856, 5.176, 10.203], [11.43, 1.841, 5.588], [10.748, 0.362, 12.337], [3.043, 13.898, 1.493], [7.995, 7.947, 7.426], [3.537, 7.574, 9.163], [13.565, 2.226, 6.556]]}}, "structure_relaxed_by_dft": {"cubic_cell_side_angstrom": 14.412, "positions_angstrom": {"P": [[2.841, 5.43, 3.991], [10.998, 11.559, 11.099], [8.722, 3.21, 11.277], [6.127, 4.037, 14.182], [12.465, 5.962, 11.312], [10.173, 13.57, 8.697], [5.409, 1.718, 12.207], [4.616, 3.517, 6.045], [11.822, 12.96, 3.951], [12.427, 6.259, 8.015], [1.845, 10.304, 8.906], [0.841, 1.08, 2.914], [13.103, 10.128, 2.501], [6.686, 0.828, 5.949]], "S": [[13.568, 11.485, 1.219], [2.795, 1.419, 2.181], [14.227, 0.867, 1.103], [4.411, 7.863, 12.457], [3.861, 9.606, 8.923], [11.931, 10.848, 9.542], [4.289, 12.383, 7.916], [8.841, 13.948, 0.758], [4.332, 3.899, 3.972], [2.227, 4.119, 10.579], [6.832, 6.526, 3.513], [10.123, 10.545, 12.525], [7.85, 9.706, 4.344], [9.466, 13.008, 10.592], [3.199, 5.119, 13.958], [11.866, 8.02, 7.572], [4.385, 9.525, 1.082], [8.203, 9.364, 8.938], [11.339, 5.331, 9.625], [11.769, 13.638, 13.525], [1.79, 10.465, 3.195], [5.299, 3.618, 11.196], [9.695, 13.355, 3.915], [5.941, 4.621, 6.884], [0.65, 14.083, 4.219], [9.126, 12.466, 2.152], [4.592, 1.404, 6.102], [9.091, 8.828, 5.702], [14.375, 5.792, 8.707], [1.426, 13.086, 12.726], [12.673, 4.561, 12.63], [5.796, 11.344, 11.884], [6.526, 13.542, 4.652], [4.834, 6.94, 10.667], [14.104, 0.492, 9.291], [13.075, 7.52, 0.501], [7.393, 3.214, 1.261], [13.022, 8.469, 13.097], [12.58, 12.842, 11.86], [7.402, 5.607, 13.469], [11.959, 13.332, 6.065], [12.466, 4.755, 6.447], [4.39, 11.308, 6.177], [6.991, 0.42, 8.043], [11.86, 8.52, 1.849], [6.822, 14.363, 0.703], [11.467, 7.733, 11.947], [7.999, 2.001, 5.206], [3.858, 3.349, 9.65], [0.97, 10.136, 10.84], [6.889, 11.118, 13.628], [6.388, 1.559, 1.936], [2.758, 7.034, 13.338], [2.31, 5.57, 6.039], [6.26, 13.052, 10.876], [14.263, 6.826, 10.466], [8.944, 0.928, 8.367], [9.114, 4.654, 12.767], [1.312, 2.579, 11.632], [0.674, 9.357, 7.707], [0.348, 9.049, 3.345], [8.229, 5.04, 3.697], [4.785, 5.282, 0.879], [7.525, 11.189, 8.339], [11.347, 2.425, 0.322], [2.592, 3.652, 6.726]], "Se": [[3.345, 7.333, 3.332], [9.187, 12.099, 7.208], [13.774, 2.174, 10.7], [4.447, 12.827, 4.584], [2.334, 10.35, 1.019], [0.199, 2.992, 3.963], [11.428, 5.816, 4.87], [7.711, 1.459, 12.346], [11.808, 10.696, 4.297], [9.25, 5.179, 5.619], [2.366, 11.051, 12.23], [1.109, 4.751, 2.706], [12.055, 1.008, 1.761], [4.604, 0.157, 10.71], [7.803, 8.301, 2.611], [2.166, 12.545, 8.517], [5.651, 11.356, 1.038], [3.2, 14.009, 13.571], [7.229, 3.889, 9.82], [12.173, 1.123, 6.313], [10.868, 1.172, 12.842], [3.207, 13.759, 1.528], [7.742, 7.981, 7.267], [3.279, 7.463, 9.211], [14.328, 1.267, 7.237]]}}, "structure_as_vasp_had_left_it": {"cubic_cell_side_angstrom": 14.323, "positions_angstrom": {"P": [[2.826, 5.376, 4.253], [11.495, 11.626, 10.18], [8.793, 3.595, 11.408], [6.004, 4.129, 14.203], [13.075, 6.235, 11.933], [9.921, 13.776, 8.308], [5.47, 1.825, 11.976], [4.483, 3.017, 5.896], [11.78, 13.1, 3.714], [11.914, 6.362, 8.834], [1.718, 10.09, 8.825], [0.692, 1.195, 2.738], [13.067, 10.069, 2.835], [6.603, 0.477, 5.508]], "S": [[13.325, 11.168, 1.277], [2.622, 1.604, 1.981], [14.064, 0.573, 0.953], [4.449, 7.937, 12.387], [3.805, 9.676, 8.901], [12.34, 11.441, 8.424], [3.811, 12.444, 7.689], [8.803, 14.037, 0.495], [4.455, 4.022, 4.036], [1.846, 3.765, 10.866], [6.796, 6.396, 3.466], [11.05, 10.206, 11.413], [8.221, 9.447, 4.215], [9.682, 12.848, 10.183], [3.131, 5.194, 13.81], [11.62, 8.034, 7.994], [4.383, 9.443, 1.192], [8.215, 9.618, 8.767], [11.244, 6.2, 10.851], [12.275, 13.623, 12.755], [1.809, 10.437, 3.283], [5.093, 3.661, 10.995], [9.642, 12.986, 3.502], [5.683, 3.703, 7.223], [0.605, 14.257, 4.188], [9.27, 12.363, 1.586], [4.529, 1.019, 5.257], [9.331, 8.623, 5.71], [13.885, 5.588, 9.016], [1.534, 13.072, 12.522], [13.435, 4.626, 12.915], [5.854, 11.301, 11.765], [6.521, 12.993, 4.377], [5.021, 7.058, 10.623], [13.668, 0.92, 8.282], [12.518, 6.895, 1.845], [7.163, 3.174, 1.386], [13.885, 7.512, 0.494], [12.956, 13.033, 10.973], [7.35, 5.724, 13.682], [11.605, 13.871, 5.7], [11.137, 4.538, 8.009], [4.221, 11.132, 6.17], [6.574, 0.174, 7.631], [11.577, 8.571, 2.706], [6.759, 14.292, 0.423], [12.968, 8.05, 13.069], [8.02, 1.58, 4.861], [3.511, 3.355, 9.717], [0.922, 10.025, 10.815], [6.861, 10.933, 13.521], [6.154, 1.436, 1.756], [2.748, 7.099, 13.152], [2.09, 4.971, 6.192], [6.46, 13.043, 10.885], [0.127, 6.898, 10.466], [8.319, 0.94, 8.305], [9.079, 4.735, 13.175], [0.914, 1.957, 11.228], [0.735, 8.867, 7.716], [0.434, 8.978, 3.562], [7.906, 4.775, 4.043], [4.605, 5.361, 0.932], [7.426, 11.304, 7.96], [11.459, 2.321, 14.117], [2.386, 2.946, 6.312]], "Se": [[3.302, 7.38, 4.021], [9.066, 12.254, 6.823], [13.333, 2.075, 10.159], [4.42, 12.326, 4.324], [2.337, 10.282, 1.111], [14.165, 3.265, 3.356], [10.811, 5.128, 5.948], [7.779, 1.695, 12.126], [12.33, 11.102, 4.707], [8.41, 4.957, 6.153], [2.388, 10.98, 12.091], [1.322, 4.902, 2.597], [11.896, 0.835, 1.368], [4.786, 0.164, 10.525], [8.127, 7.925, 2.593], [1.648, 12.283, 8.14], [5.687, 11.234, 1.058], [3.294, 13.94, 13.439], [7.767, 4.566, 9.841], [11.45, 1.761, 5.627], [10.91, 1.083, 12.338], [3.104, 13.814, 1.492], [7.877, 8.0, 7.288], [3.504, 7.464, 9.092], [13.6, 2.251, 6.55]]}}, "notes_on_the_results": {"why_null": "Values of youngs_modulus_gpa, bulk_modulus_gpa and shear_modulus_gpa that aren't known to be sound are left out."}, "run_times": ["melt and quench on a learned NEP in LAMMPS, and an anneal on PET-MAD-S 1.6, 6 runs (98 to 105 atoms): 1,121 to 1,581 s each on 4 vCPUs (AMD EPYC).", "r²SCAN+rVV10 relaxation in our DFT code, 6 runs (98 to 105 atoms): 104 to 571 s each on 8 vCPUs (AMD EPYC, Intel Xeon).", "r²SCAN optical spectrum and HSE06 levels in our DFT code, 6 runs (98 to 105 atoms): 93 to 148 s each on 16 vCPUs (AMD EPYC, Intel Xeon)."]}